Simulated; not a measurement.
{"formula": "BaNiPaS3", "space_group": "Cmcm", "property": "band gap", "method": {"name": "HSE06, without phonons or spin–orbit coupling", "program": "dft", "known_error": "We have no test on such magnets, and in our tests on four magnetic dioxides of actinides HSE06 missed the measured gap by 0.3 eV on average."}, "notes": ["Whether the gap is direct is judged in the zone of the magnetic cell, which is twice as large as the crystal's primitive cell and folds its bands.", "Spin–orbit coupling, which is left out, splits the 5f bands of protactinium, and may change this gap markedly.", "HSE06 with spin–orbit coupling isn't set up here for magnets.", "The remaining notes are on the crystal's structure and ground state.", "Few compounds of Pa have been made, so a missing competing phase is likelier than usual.", "A partly filled 5f shell has several states in r²SCAN, and a calculation can end in one that is up to 0.1 eV per atom above the lowest, with another gap and another ranking of the magnetic orders.", "r²SCAN puts the filled 5f levels of protactinium too high and the empty ones too low, so the real gap may be much wider than r²SCAN's.", "The ground state's two gaps alone don't show whether spin–orbit coupling has inverted the bands.", "r²SCAN can choose the wrong magnetic order, or give one to a crystal that really has none."], "caution": "The crystal's structure or ground state is in some doubt; see the notes after the results.", "structure": {"cell": {"a": 3.89, "b": 13.644, "c": 10.248}, "sites": [["Ba", "4c", 0, 0.2577, 0.25], ["Ni", "4c", 0, 0.5308, 0.25], ["Pa", "4a", 0, 0, 0], ["S", "4c", 0, 0.9397, 0.25], ["S", "8f", 0, 0.3681, 0.5723]], "relaxed_in": "r²SCAN", "starting_structure": "a calculated one from the Alexandria database"}, "values": {"band_gap_eV": 0.59, "gap_type": "direct", "least_direct_gap_eV": 0.59, "band_gap_with_spin_orbit_eV": null, "sizes_of_the_largest_moments_within_atomic_spheres_μB": {"Pa": 0.69}}, "ground_state": {"method": "r²SCAN", "program": "dft", "energy_above_hull_meV_per_atom": 25, "band_gap_eV": 0.21, "band_gap_with_spin_orbit_eV": 0.16, "magnetic_order": "antiferromagnetic"}, "notes_on_the_results": {"notes": ["The remaining notes are on the crystal's structure and ground state.", "The ground state's moments on protactinium are the spins alone, without the orbital moments that spin–orbit coupling brings. The real moments on protactinium, and their order, may be quite different, or they may vanish."]}, "run_times": {"this_property": ["HSE06 single point with band energies, 5 runs (24 atoms, 12 k-points, spin-polarised): from 12 min (bands at 4 k-points) to 32 min (bands at 5 k-points) on 16 vCPUs, summing to 1.7 h.", "PBEsol+U single point, 3 runs (24 atoms, 6 k-points, spin-polarised): 49 s to 3.1 min each on 4 vCPUs (Intel Xeon), summing to 5.5 min.", "PBEsol+U search for the lowest filling of the orbitals (24 atoms, 6 k-points, spin-polarised, light settings): 8.3 min on 4 vCPUs (Intel Xeon).", "Together these used 28 vCPU-hours."]}}